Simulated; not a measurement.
{"formula": "Hf2MnCo5B2", "space_group": "P4/mbm", "property": "magnetic moments under pressure", "method": {"name": "r²SCAN, from cells of slightly less and more volume with the shape and atoms relaxed, at 0 K", "program": "dft", "known_error": "In our tests of r²SCAN on three strongly magnetic metals, the net moment's fall with pressure was within 12% of the measured one in two of them, but three times too small in YFe₂, and in 29 crystals whose d ln m/d ln V was 1 or more, another meta-GGA found no magnetic order in half, and typically differed by a factor of two in the rest."}, "notes": ["The values leave out spin–orbit coupling.", "The remaining notes are on the crystal's structure and ground state.", "r²SCAN can give a metal moments that are too large, or that the real one lacks, and can choose the wrong order."], "caution": "The crystal's structure or ground state is in some doubt; see the notes after the results.", "structure": {"cell": {"a": 8.672, "c": 3.018}, "sites": [["Hf", "4g", 0.1772, 0.6772, 0], ["Mn", "2a", 0, 0, 0], ["Co", "2c", 0, 0.5, 0.5], ["Co", "8j", 0.0674, 0.2223, 0.5], ["B", "4g", 0.3815, 0.8815, 0]], "relaxed_in": "r²SCAN", "starting_structure": "a calculated one from the Open Quantum Materials Database"}, "values": {"log_moment_slope_with_log_volume": 1.22, "hydrostatic_bulk_modulus_GPa": 214}, "ground_state": {"method": "r²SCAN", "program": "dft", "energy_above_hull_meV_per_atom": 0, "magnetic_order": "ferromagnetic", "kind_of_order_is_decided_in_this_method": false}, "notes_on_the_results": {"notes": ["With 2% less and more volume (steps of 0.02 in ln V), and the shape and atoms relaxed, in the same magnetic order, the pressure changes by +4.49 and −4.08 GPa, which is a bulk modulus of 214 GPa. Each 1% of volume changes a by 0.35% and c by 0.29%.", "The integral of the spin density's size, which is 0.84 μB per atom, changes by −2.31% when squeezed and by +2.57% when stretched, so d ln m/d ln V is 1.22. The net moment changes by +0.001 and −0.005 μB per formula unit.", "The remaining notes are on the crystal's structure and ground state.", "The magnetic order is undecided, since the lowest states are too close to rank with confidence."]}, "run_times": {"this_property": ["r²SCAN relaxation in a fixed cell, 5 runs (20 atoms, 352 k-points, spin-polarised): from 52 s (3 steps) to 2.5 min (4 steps) on 16 vCPUs (Intel Xeon), summing to 7.6 min."]}}